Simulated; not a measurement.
{"formula": "CaWB3", "space_group": "P2_1/m", "property": "surface energy and work function", "of": {"face": "(1 0 0)", "terminations": ["Ca, with W at 0.79 Å beneath it as cut", "B, with B at 0.89 Å beneath it as cut"]}, "method": {"name": "r²SCAN on a slab", "program": "dft", "known_error": "In our r²SCAN tests, work functions were 0.2 eV too low on average and up to 0.7 (37 faces of 16 crystals), and five elements' mean surface energies within 21% of measurement; compounds' are untested."}, "notes": ["The surface stress is rough: in our test on one face of a metal, it went from 0.8 to 1.9 N/m with the mesh and the thickness.", "The slab's two sides differ, so its energy and stress are their means, and any pair of numbers is in the order of the terminations.", "The slab is bare and stoichiometric. A learned potential (PET-OMat) chose its cut and starting positions, from which r²SCAN relaxed it, with its middle held. A reconstruction may have been missed, and no other thickness was tried.", "The values leave out spin–orbit coupling."], "structure": {"cell": {"a": 5.491, "b": 3.09, "c": 6.927, "beta": 103.09}, "sites": [["Ca", "2e", 0.1682, 0.25, 0.2053], ["W", "2e", 0.3158, 0.25, 0.716], ["B", "2e", 0.5691, 0.25, 0.0331], ["B", "2e", 0.5887, 0.25, 0.5097], ["B", "2e", 0.9171, 0.25, 0.5099]], "relaxed_in": "r²SCAN", "starting_structure": "a guess, made by putting other elements into another crystal's structure, and relaxing or resizing it with learned potentials", "slab": {"atoms": 30, "thickness_A": 16.0, "surface_cell": {"a": 3.09, "b": 6.93, "gamma": 90.0}}}, "values": {"mean_surface_energy_J_per_m2": 2.08, "work_function_eV": [2.64, 3.51], "mean_tensile_surface_stress_averaged_over_directions_N_per_m": 1.7, "outer_atoms_move_out_from_slab_middle_A": [{"Ca": 0.01}, {"B": -0.34}]}, "ground_state": {"method": "r²SCAN", "program": "dft", "energy_above_hull_meV_per_atom": 0, "magnetic_order": "none"}, "notes_on_the_results": {"notes": ["The cut breaks 18.7 Ca–W (3.23 Å), 14.0 Ca–B (2.63 to 2.77 Å), 14.0 W–B (2.33 to 2.36 Å), 9.3 Ca–Ca (3.39 Å) and 4.7 B–B (1.80 Å) bonds per nm², besides 9.3 Ca–B (3.24 Å) contacts, for the two new faces together.", "Another cut of this face gives 1.9 J/m², as the mean of its two sides."]}, "run_times": {"this_property": ["The learned potential PET-OMat, first guess at the structure, which DFT may not use (10 atoms): 11 s on 4 vCPUs (AMD EPYC).", "The learned potential PET-OMat, screening and relaxations of candidate slabs, 3 runs (at most 112 atoms): from 43 s (1 face) to 5.0 min (15 faces) on 16 vCPUs, summing to 6.4 min.", "r²SCAN relaxation in a fixed cell, 4 runs (cell with vacuum, 6 steps): from 35 s (20 atoms, 84 k-points) to 1.9 min (60 atoms, 36 k-points) on 16 vCPUs (Intel Xeon), summing to 5.2 min.", "r²SCAN single point, 8 runs: from 9 s (10 atoms, 1,800 k-points) to 2.3 min (60 atoms, 72 k-points, cell with vacuum) on 16 vCPUs, summing to 6.5 min.", "Together these used 4.9 vCPU-hours.", "These runs were for 4 cuts of its faces together."]}}